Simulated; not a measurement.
{"formula": "Na4Mg3H10", "space_group": "I4/mmm", "property": "effective masses", "method": {"name": "r²SCAN without spin–orbit coupling or phonons, as the bare bands' conductivity masses, averaged over each edge's carriers at 300 K", "program": "The DFT code and BoltzTraP2 26.3.1", "known_error": "In our tests against HSE06 with spin–orbit coupling, r²SCAN's mean masses were 8% off for the electrons of 12 semiconductors and 13% off for the holes of nine, which were mostly too light."}, "notes": ["A carrier's mass is the harmonic mean over directions.", "The distance to the next band is the least at one k-point, among the states within 0.1 eV of the edge.", "Values are capped at 50 mₑ. A heavier mass is only rough, and the interpolation's noise can make it far too light.", "Coordinates of k are in the reciprocal axes of the conventional cell.", "The remaining notes are on the crystal's structure and ground state.", "The gap in r²SCAN is typically 20 to 30% too narrow, by our tests."], "structure": {"cell": {"a": 3.81, "c": 27.282}, "sites": [["Na", "4e", 0, 0, 0.2951], ["Na", "4e", 0, 0, 0.4303], ["Mg", "2a", 0, 0, 0], ["Mg", "4e", 0, 0, 0.1413], ["H", "4c", 0, 0.5, 0], ["H", "4e", 0, 0, 0.0704], ["H", "4e", 0, 0, 0.2129], ["H", "8g", 0, 0.5, 0.1402]], "relaxed_in": "r²SCAN", "starting_structure": "a calculated one from the Alexandria database"}, "values": {"electron_mass_mₑ": 0.59, "electron_masses_by_direction_mₑ": {"in the ab plane": 0.39, "along c": "over 50"}, "electron_density_of_states_mass_mₑ": 1.1, "effective_density_of_conduction_states_at_300_K_per_cm3": 3e+19, "conduction_bottom_at": "zone-boundary point k = (0.5, 0.5, 0)", "distance_to_the_next_conduction_band_eV": 0.34, "hole_mass_mₑ": 1.1, "hole_masses_by_direction_mₑ": {"in the ab plane": 0.8, "along c": 3.2}, "hole_density_of_states_mass_mₑ": 2.1, "effective_density_of_valence_states_at_300_K_per_cm3": 7.6e+19, "valence_top_at": "Γ", "distance_to_the_next_valence_band_eV": 0.11}, "ground_state": {"method": "r²SCAN", "program": "dft", "energy_above_hull_meV_per_atom": 17, "magnetic_order": "none"}, "notes_on_the_results": {"notes": ["Electrons, whose edge lies at the zone-boundary point k = (0.5, 0.5, 0): 0.39 mₑ in the ab plane and over 89 along c, with a harmonic mean of 0.59. Their density-of-states mass, with all bands and valleys, is 1.13 mₑ. At the edge's own wavevector, the next band lies 0.38 eV higher. Among the states within 0.1 eV of the edge, that vertical distance falls to about 0.34 eV."]}, "run_times": {"this_property": ["r²SCAN single point with band energies, 2 runs (17 atoms, 49 k-points): 6 s (bands at 1 k-point) and 7 s (bands at 35 k-points) on 4 vCPUs (Intel Xeon).", "r²SCAN single point with band energies, 5 runs (17 atoms, 49 k-points): from 4 s (bands at 183 k-points) to 9 s (bands at 320 k-points) on 16 vCPUs (AMD EPYC), summing to 37 s.", "BoltzTraP2, band interpolation and Boltzmann transport (17 atoms, 6 bands, 541 irreducible k-points): 13 s on 4 vCPUs (Intel Xeon).", "Together these used 12 vCPU-minutes."]}}